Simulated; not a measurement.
{"formula": "Ti3MnCo4", "space_group": "R-3m", "property": "plasma frequency and Fermi velocity", "method": {"name": "r²SCAN", "program": "The DFT code and BoltzTraP2 26.3.1", "known_error": "In our tests on 28 metals, its plasma frequencies missed the measured ones by 13% in the median and were mostly too high, most of all in the magnets Fe and FeSn, at 1.7 and 2.6 times the measured."}, "notes": ["BoltzTraP2 interpolated the bands from 213 irreducible k-points. The sums over the Fermi surface are at 300 K, without spin–orbit coupling. The plasma frequency is Drude's, unscreened. All electrons are taken to have one mean free path λ, which isn't calculated. Correlations that make electrons heavier are left out.", "These are the figures of the magnetic order that is given, and can change much with that order.", "The remaining notes are on the crystal's structure and ground state.", "r²SCAN can give a metal moments that are too large, or that the real one lacks, and can choose the wrong order."], "structure": {"cell": {"a": 4.189, "c": 20.434}, "sites": [["Ti", "3a", 0, 0, 0], ["Ti", "6c", 0, 0, 0.2468], ["Mn", "3b", 0, 0, 0.5], ["Co", "6c", 0, 0, 0.1237], ["Co", "6c", 0, 0, 0.374]], "relaxed_in": "r²SCAN", "starting_structure": "a calculated one from the Alexandria database"}, "values": {"plasma_frequency_eV": 3.03, "rms_fermi_velocity_1e5_m_per_s": 3.32, "resistivity_times_mean_free_path_1e-16_ohm_m2": 19.8, "lowest_plasma_frequency_eV": 3.02, "highest_plasma_frequency_eV": 3.05, "resistivity_times_mean_free_path_along_best_axis_1e-16_ohm_m2": 19.2, "resistivity_times_mean_free_path_along_worst_axis_1e-16_ohm_m2": 20.1, "spin_polarisation_of_current_percent": 54}, "ground_state": {"method": "r²SCAN", "program": "dft", "energy_above_hull_meV_per_atom": 0, "magnetic_order": "ferromagnetic"}, "notes_on_the_results": {"notes": ["The plasma frequency is 3.02 eV in the ab plane and 3.05 along c, with a root mean square of 3.03.", "The resistivity times λ is 20.1 × 10⁻¹⁶ Ω m² in the ab plane and 19.2 along c, with a harmonic mean of 19.8.", "The mean plasma frequency is 2.66 eV for the majority spin and 1.45 eV for the minority spin, which add in squares. In these sums the two spins have 0.34 and 0.07 states per eV and atom, with root-mean-square velocities of 3.19 and 3.91 × 10⁵ m/s. With one relaxation time, the current's spin polarisation is 54%, in favour of the majority spin."]}, "run_times": {"this_property": ["r²SCAN single point with band energies, 3 runs (8 atoms, 864 k-points, spin-polarised): from 14 s (bands at 98 k-points) to 20 s (bands at 320 k-points) on 16 vCPUs (AMD EPYC), summing to 48 s.", "BoltzTraP2, band interpolation and Boltzmann transport, 2 runs (8 atoms, 9 bands): 6 s (98 irreducible k-points) and 6 s (213 irreducible k-points) on 4 vCPUs (AMD EPYC).", "Together these used 14 vCPU-minutes."]}}